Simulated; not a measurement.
{"formula": "BaAu2GaSn", "space_group": "I-4m2", "property": "optical response and colour of a metal", "method": {"name": "r²SCAN", "program": "dft", "known_error": "In our tests on 21 metals, its reflectance near 633 nm missed the measured one by 4 percentage points in the median, but by 19 to 28 in copper, TiN and AuAl₂, and in an earlier test by 38 in VN."}, "notes": ["The spectrum is that of independent particles, without local fields or spin–orbit coupling. The free electrons' damping isn't calculated, but taken as 0.1 eV. The transitions between bands are smeared by 0.1 eV, and their lifetimes, which would smooth peaks and dips, are left out.", "A reflectance is a flat surface's at normal incidence, and the colour is that of its mirror reflection in daylight. They and ε are means over polarisations. The film is free-standing and has that mean ε, and the sunlight is AM1.5G. The sphere is far smaller than the wavelength, and a value for a range is a mean over photon energy.", "r²SCAN puts the filled d bands of Au too high, so any transitions from them begin too low, in a true metal by some tenths of an eV.", "The lowest plasmon is taken as the first energy at which ε₁ rises through zero with an ε₂ under 2, or under 5 if that zero is sharp. The strongest peak of energy loss can lie far higher. Over 8 eV ε₁ often grazes zero, so the plasmon can be many eV wide, and another zero could have counted. Its energy hasn't been tested against measurement."], "caution": "The crystal's structure or ground state is in some doubt; see the notes after the results.", "structure": {"cell": {"a": 4.68, "c": 11.361}, "sites": [["Ba", "2a", 0, 0, 0], ["Au", "4e", 0, 0, 0.3748], ["Ga", "2c", 0, 0.5, 0.25], ["Sn", "2d", 0, 0.5, 0.75]], "relaxed_in": "r²SCAN", "starting_structure": "a calculated one from the Alexandria database"}, "values": {"unscreened_plasma_energy_of_free_electrons_eV": 5.2, "least_unscreened_plasma_energy_over_polarisations_eV": 3.53, "polarisation_of_plasmon_and_onset": "across c", "lowest_plasmon_eV": 11.27, "interband_onset_eV": null, "reflectance_percent": {"450 nm": 56, "550 nm": 62, "633 nm": 63, "650 nm": 64}, "permittivity_at_633_nm": {"ε1": -5.4, "ε2": 18}, "interband_ε2": {"0.5 eV": 50, "0.75 eV": 31, "1 eV": 27, "1.25 eV": 27, "1.5 eV": 18, "2 eV": 17, "3 eV": 7.2, "5 eV": 5.7}, "plasmonic_quality_−ε1/ε2_at_633_nm": 0.31, "colour_CIELAB": {"L*": 83, "a*": -2, "b*": 5, "C*": 5}, "sunlight_absorbed_by_an_opaque_piece_percent": 36, "daylight_through_a_10_nm_film_percent": 27, "width_of_hyperbolic_range_eV": 0.0, "absorption_of_a_small_sphere_in_water_um2_per_um3": {"400 to 700 nm": 23, "700 to 1350 nm": 4.9}, "mean_interband_ε2_from_800_to_2500_nm": 29}, "ground_state": {"method": "r²SCAN", "program": "dft", "energy_above_hull_meV_per_atom": 43, "magnetic_order": "none"}, "notes_on_the_results": {"notes": ["The free electrons' plasma energy is 5.20 eV (5.9 across c and 3.5 along c). The plasmon is given for light polarised across c, where the crystal conducts best. With the transitions between bands, the lowest plasmon lies at 11.27 eV, where that polarisation's ε₁ rises through zero and ε₂, with the free electrons' part, is 1.1.", "For light polarised across c, the ε₂ of the transitions between bands is already over 1 at 0.3 eV, the lowest energy that is looked at, so no onset is given. A clear window, in which it stays under 1 just above the plasmon, is looked for only where the plasmon lies under 5 eV.", "At 633 nm, by axis, ε is −11 + 13i across c and 5.4 + 26i along c. Depending on the polarisation, it reflects 67% across c and 55% along c, a contrast of 12 points.", "The absorption of a small sphere of it in water has no strong, clear peak between 0.5 and 5 eV, but rises to 77 μm² per μm³ by 5 eV. The sphere's plasmon needs ε₁ near −3.5 and a small ε₂.", "From 1.09 eV to 2.07 eV, ε₁ is negative for one polarisation and positive for another, and that is the widest of several such stretches. But to count as hyperbolic it has to be larger in size than ε₂ in both, and no such range is 0.05 eV wide. Within that stretch it comes nearest at 1.52 eV, where ε is −20 + 21i across c and 14 + 14i along c.", "The remaining notes are on the crystal's structure and ground state.", "Another structure of this formula, one from OQMD in space group P4/nmm, lies 41 meV per atom below the crystal."]}, "run_times": {"this_property": ["r²SCAN single point with independent-particle optics (5 atoms, 512 k-points, 80 bands, k·p interpolation between the k-points): 2.8 min on 4 vCPUs (Intel Xeon)."]}}